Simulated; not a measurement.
{"material": "amorphous Hf₇₆Sc₁₄Ta₁₀ oxide", "family": "amorphous high-κ oxides", "design": {"base": "Hf", "second": "Sc", "second_percent": 14, "third": "Ta", "third_percent": 10, "fourth": null, "fourth_percent": 0, "nitrogen": 0}, "nominal_atomic_percent": {"Hf": 25.5, "O": 66.44, "Sc": 4.7, "Ta": 3.36}, "method": "One cell of this glass, which learned potentials quenched from the melt and DFT then relaxed. One cell's values scatter about the glass's. Springs kept the hot anions from pairing. So fast a quench leaves more disorder than a real glass has, and the composition may really crystallise or unmix. VASP then calculated the cells in r²SCAN+rVV10 at one k-point, without spin. A cell counts as relaxed if no force is over 0.15 eV/Å. A learned potential proposes how the ions follow a strain or a field, and directions in which it slides are pinned. That can leave one cell's modulus a fifth too high. The moduli are Voigt's averages, an upper bound. Neighbours are counted within 1.32 times the cation's usual distance to its three nearest anions, and their means are over the cations. The mean bond length averages each kind of bond's median. The formation energy is from the elements' crystals and molecules, whose runs had their own cutoff and k-meshes, with no correction. The electrons' responses are plain r²SCAN's. The spectrum is of independent electrons on a finer mesh, with the empty bands raised by HSE06's shift. Tauc's line is fitted where α is 30,000 to 200,000 per cm, and no gap is given where it ends well below the cells' lowest transitions. The index is at 633 nm, from ε∞ in a finite field, with that spectrum's dispersion.", "check_against_measurements": {"summary": "Against measurements on dense films and bulk glasses of oxides and oxynitrides, this method's mean error, and its root-mean-square error in a change, were: density 1% low and 5% (45 cases); Young's modulus 18% low and 21% (29 cases); index 1% high and 3% (34 cases); dielectric constant κ 3% low and 37% (76 cases); Tauc gap 13% low and 23% (31 cases, and 1 with no value). Over amorphous materials of all sorts, they were 1% high and 2% for 50 bond lengths, and 1% high and 13% for 53 coordination numbers. No formation energy or thermal conductivity was compared.", "properties": {"density": {"bar": "met", "least_change_taken_as_resolved": "12%"}, "Young's modulus": {"bar": "missed, with an error in a change of 21% (23% among films), against a bar of 11% and 64% for predicting no change", "least_change_taken_as_resolved": "26%"}, "refractive index": {"bar": "missed, with an error in a change of 4.1% among films, against a bar of 3.5% and 19% for predicting no change", "least_change_taken_as_resolved": "7%"}, "dielectric constant κ": {"bar": "missed, with an error in a change of 37% (45% among films), against a bar of 15% and 90% for predicting no change", "least_change_taken_as_resolved": "57%"}, "Tauc gap": {"bar": "missed, with an error in a change of 23%, against a bar of 9% and 39% for predicting no change", "least_change_taken_as_resolved": "26%"}, "mean bond length": {"bar": "missed, with an error in a change of 2.7% among films, against a bar of 2% and 22% for predicting no change", "least_change_taken_as_resolved": "4%"}, "mean coordination number": {"bar": "missed, with an error in a change of 13% (15% among films), against a bar of 10% and 69% for predicting no change", "least_change_taken_as_resolved": "17%"}}}, "atoms_in_the_cell": {"Hf": 26, "O": 67, "Sc": 5, "Ta": 3}, "density_g_per_cm3": 8.847, "youngs_modulus_gpa": 143.858, "mean_coordination": 6.529, "mean_bond_length_angstrom": 2.11, "formation_energy_ev_per_atom": -3.681, "static_dielectric_constant": 20.956, "refractive_index": 2.123, "tauc_gap_ev": 5.108, "bulk_modulus_gpa": 136.218, "shear_modulus_gpa": 54.328, "electronic_dielectric_constant": 4.37, "hse06_gap_between_levels_at_gamma_ev": 4.932, "failures": [], "structure_from_the_learned_potential": {"cubic_cell_side_angstrom": 10.688, "positions_angstrom": {"Hf": [[2.144, 6.073, 5.026], [0.297, 2.618, 0.165], [5.109, 5.813, 5.535], [2.188, 10.041, 0.318], [5.487, 10.101, 0.874], [0.353, 2.474, 6.484], [10.61, 4.475, 3.037], [3.782, 2.355, 0.059], [7.326, 8.947, 3.592], [3.887, 2.962, 6.729], [9.539, 9.991, 0.765], [4.962, 4.084, 2.805], [1.161, 4.757, 8.315], [10.233, 0.315, 3.719], [9.762, 6.261, 0.194], [7.453, 1.731, 1.427], [7.666, 0.491, 6.407], [5.151, 8.81, 6.141], [0.369, 7.852, 2.962], [2.658, 7.794, 7.884], [5.065, 0.424, 8.387], [7.708, 5.653, 2.87], [8.532, 2.307, 8.764], [2.71, 5.709, 0.291], [2.032, 10.316, 5.406], [6.057, 6.847, 0.199]], "O": [[9.177, 9.164, 2.66], [0.754, 9.398, 1.599], [5.768, 5.919, 2.115], [3.867, 9.971, 4.833], [10.639, 4.435, 6.604], [5.514, 7.713, 4.419], [6.388, 4.791, 4.33], [1.818, 3.911, 10.217], [6.786, 3.414, 2.193], [7.736, 4.072, 8.934], [2.266, 7.441, 3.422], [1.427, 9.007, 6.874], [7.989, 7.184, 4.08], [6.55, 9.704, 7.524], [6.865, 1.915, 5.15], [5.691, 1.565, 0.391], [10.566, 2.816, 8.805], [8.905, 2.266, 6.694], [4.224, 2.353, 8.767], [4.025, 7.093, 0.743], [9.689, 8.291, 7.659], [8.875, 2.177, 0.015], [10.63, 2.152, 4.515], [4.719, 1.063, 6.535], [2.311, 1.749, 5.549], [1.313, 6.443, 6.983], [5.404, 5.533, 9.525], [8.12, 5.492, 6.63], [1.066, 2.897, 2.182], [8.969, 10.669, 8.219], [0.158, 6.37, 4.583], [3.418, 4.901, 6.237], [6.817, 1.424, 8.223], [2.024, 1.382, 0.324], [6.416, 0.34, 2.646], [7.543, 6.94, 9.129], [2.643, 6.112, 9.058], [5.936, 8.761, 10.069], [0.547, 0.483, 6.966], [3.909, 5.635, 3.79], [9.372, 8.283, 10.462], [3.997, 0.056, 10.126], [3.693, 9.539, 1.672], [8.868, 10.439, 5.008], [2.052, 3.111, 7.526], [10.121, 4.281, 0.998], [9.392, 1.03, 2.071], [5.822, 6.983, 7.02], [3.986, 9.37, 7.742], [1.688, 4.221, 4.148], [10.288, 5.733, 9.064], [6.215, 8.454, 1.966], [0.549, 9.305, 4.413], [6.423, 10.038, 5.086], [0.13, 0.064, 10.044], [3.962, 4.208, 0.985], [3.782, 2.13, 2.353], [1.071, 6.57, 1.015], [1.649, 8.905, 9.359], [5.793, 4.211, 6.828], [7.845, 6.036, 0.826], [8.863, 4.192, 3.848], [1.693, 0.56, 3.471], [4.242, 2.916, 4.521], [9.755, 6.302, 2.389], [7.643, 10.446, 0.272], [3.498, 7.428, 5.99]], "Sc": [[7.709, 3.715, 5.558], [7.768, 8.941, 9.035], [9.911, 6.406, 6.557], [4.265, 7.59, 2.764], [5.262, 0.966, 4.379]], "Ta": [[0.071, 9.756, 8.201], [6.772, 5.483, 8.168], [2.308, 2.364, 3.603]]}}, "structure_relaxed_by_dft": {"cubic_cell_side_angstrom": 10.675, "positions_angstrom": {"Hf": [[2.143, 6.059, 5.02], [0.3, 2.622, 0.149], [5.104, 5.808, 5.538], [2.187, 10.035, 0.317], [5.483, 10.093, 0.876], [0.363, 2.47, 6.476], [10.605, 4.486, 3.025], [3.764, 2.36, 0.067], [7.331, 8.958, 3.602], [3.891, 2.96, 6.73], [9.528, 9.982, 0.76], [4.955, 4.087, 2.809], [1.171, 4.759, 8.288], [10.228, 0.298, 3.704], [9.731, 6.256, 0.183], [7.444, 1.735, 1.421], [7.652, 0.489, 6.39], [5.146, 8.8, 6.141], [0.362, 7.836, 2.95], [2.652, 7.786, 7.868], [5.059, 0.435, 8.381], [7.695, 5.662, 2.88], [8.531, 2.296, 8.744], [2.701, 5.698, 0.291], [2.027, 10.308, 5.404], [6.042, 6.839, 0.215]], "O": [[9.175, 9.139, 2.642], [0.75, 9.407, 1.605], [5.754, 5.924, 2.131], [3.858, 9.949, 4.827], [10.63, 4.434, 6.58], [5.521, 7.705, 4.423], [6.384, 4.787, 4.334], [1.842, 3.897, 10.195], [6.772, 3.415, 2.193], [7.725, 4.057, 8.938], [2.266, 7.439, 3.435], [1.416, 8.985, 6.857], [7.999, 7.193, 4.101], [6.546, 9.694, 7.515], [6.842, 1.917, 5.143], [5.687, 1.562, 0.375], [10.555, 2.822, 8.781], [8.903, 2.255, 6.67], [4.218, 2.348, 8.756], [4.012, 7.082, 0.758], [9.662, 8.271, 7.639], [8.869, 2.167, 0.012], [10.628, 2.133, 4.503], [4.708, 1.052, 6.52], [2.316, 1.756, 5.537], [1.302, 6.444, 6.963], [5.388, 5.518, 9.527], [8.107, 5.471, 6.626], [1.062, 2.899, 2.172], [8.96, 10.66, 8.203], [0.158, 6.335, 4.55], [3.404, 4.889, 6.239], [6.811, 1.429, 8.186], [2.012, 1.383, 0.337], [6.426, 0.334, 2.644], [7.538, 6.923, 9.141], [2.638, 6.117, 9.046], [5.914, 8.749, 10.056], [0.556, 0.479, 6.955], [3.908, 5.631, 3.801], [9.372, 8.277, 10.437], [3.981, 0.069, 10.12], [3.687, 9.53, 1.676], [8.83, 10.4, 4.964], [2.051, 3.095, 7.522], [10.117, 4.285, 0.982], [9.361, 1.02, 2.073], [5.831, 6.978, 7.024], [3.976, 9.365, 7.741], [1.69, 4.21, 4.14], [10.283, 5.708, 9.057], [6.215, 8.447, 1.964], [0.542, 9.28, 4.417], [6.403, 10.035, 5.085], [0.135, 0.066, 10.019], [3.955, 4.209, 0.998], [3.792, 2.122, 2.345], [1.061, 6.562, 1.031], [1.649, 8.891, 9.348], [5.776, 4.209, 6.832], [7.822, 6.017, 0.835], [8.854, 4.191, 3.842], [1.694, 0.55, 3.469], [4.243, 2.911, 4.517], [9.722, 6.3, 2.374], [7.628, 10.433, 0.258], [3.509, 7.405, 5.993]], "Sc": [[7.718, 3.703, 5.538], [7.749, 8.926, 9.03], [9.887, 6.4, 6.516], [4.26, 7.593, 2.779], [5.244, 0.961, 4.366]], "Ta": [[0.067, 9.732, 8.185], [6.757, 5.468, 8.168], [2.303, 2.36, 3.594]]}}, "run_times": ["melt and quench on the learned potential PET-MAD-S 1.6 (with VASP's single points, to correct its pressure), 6 runs (98 to 101 atoms): 8,117 to 9,572 s each on 4 vCPUs (AMD EPYC).", "r²SCAN+rVV10 relaxation in VASP, 6 runs (98 to 101 atoms): 520 to 2,712 s each on 16 vCPUs (AMD EPYC, Intel Xeon).", "r²SCAN response to a field in VASP, 4 runs (98 to 101 atoms): 1,311 to 2,227 s each on 16 vCPUs (AMD EPYC, Intel Xeon).", "r²SCAN+rVV10 force constants in VASP, 4 runs (98 to 101 atoms): 949 to 1,252 s each on 16 vCPUs (AMD EPYC, Intel Xeon).", "r²SCAN+rVV10 elastic constants in VASP, 6 runs (98 to 101 atoms): 1,025 to 3,002 s each on 16 vCPUs (AMD EPYC, Intel Xeon).", "HSE06 levels in VASP, 4 runs (98 to 101 atoms): 220 to 345 s each on 16 vCPUs (AMD EPYC, Intel Xeon).", "r²SCAN optical spectrum in VASP, 4 runs (98 to 101 atoms): 717 to 2,158 s each on 16 vCPUs (AMD EPYC)."]}